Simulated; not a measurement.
{"formula": "V4O7", "space_group": "P-1", "property": "sound speeds, the Debye temperature, and rough estimates of the thermal conductivity", "method": {"name": "Christoffel's equation for sound, starting from the crystal as relaxed in LAK", "program": "VASP 6.6.1", "in_general": "The elastic constants, from strained cells in the ground state's own method, give the speeds and the Debye temperature. Cahill's model gives the conductivity of a glass, and Slack's formula a rough one for the crystal, with no scattering calculated and the anharmonicity guessed from Poisson's ratio. In our test on 51 measured crystals, with r²SCAN's elastic constants, Slack's was typically off by a factor of 2.6, either way. The ground state's own program gives the stresses. Our own scripts fit the elastic constants to them, and apply the published formulas.", "caveats": ["The ground state's runs didn't search the filling of the open d or f shell, so a state of lower energy, perhaps with a gap, may have been missed."]}, "values": {"longitudinal_sound_speed_of_a_polycrystal_in_km/s": null, "shear_sound_speed_of_a_polycrystal_in_km/s": null, "Debye_mean_of_the_sound_speeds_in_km/s": null, "highest_sound_speed_in_any_direction_in_km/s": null, "lowest_sound_speed_in_any_direction_in_km/s": null, "acoustic_impedance_of_a_polycrystal_in_MRayl": null, "Debye_temperature_from_the_elastic_constants_in_K": null, "least_lattice_thermal_conductivity_at_300_K_by_Cahill's_model_in_W/(m_K)": null, "lattice_thermal_conductivity_at_300_K_by_Slack's_formula_in_W/(m_K)": null}, "structure": {"cell": {"a": 5.586, "b": 6.895, "c": 7.005, "alpha": 63.37, "beta": 71.63, "gamma": 76.51}, "sites": [["V", "2i", 0.1947, 0.0964, 0.256], ["V", "2i", 0.1877, 0.1016, 0.7545], ["V", "2i", 0.2765, 0.632, 0.5924], ["V", "2i", 0.2756, 0.6241, 0.0907], ["O", "2i", 0.0298, 0.1685, 0.0164], ["O", "2i", 0.0835, 0.3983, 0.2514], ["O", "2i", 0.1667, 0.7725, 0.302], ["O", "2i", 0.2013, 0.9452, 0.5711], ["O", "2i", 0.3565, 0.3305, 0.5932], ["O", "2i", 0.4051, 0.5269, 0.8481], ["O", "2i", 0.4555, 0.8917, 0.869]], "relaxed_in": "LAK", "starting_structure": "a measured one from the Crystallography Open Database"}, "notes_on_the_results": {"notes": ["Sound, from the elastic constants by VASP's LAK: not settled, since a strained cell's calculation failed."]}, "run_times": {"this_calculation": ["The learned potential PET-OMat, finite-difference Hessian to precondition DFT's relaxation, 7 runs (22 atoms): 15 to 19 s each on 4 vCPUs (Intel Xeon), summing to 2.0 min.", "VASP, LAK relaxation in a fixed cell for the elastic constants, 2 runs (22 atoms, 504 k-points, spin-polarised, 6 steps): 3.5 to 4.0 h each on 32 vCPUs (Intel Xeon).", "VASP, LAK relaxation in a fixed cell for the elastic constants, unfinished (22 atoms, 504 k-points, spin-polarised): 5.0 h on 32 vCPUs (AMD EPYC).", "Together these used 401 vCPU-hours."]}}